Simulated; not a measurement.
{"formula": "Rb2H2Se", "space_group": "C2/c", "property": "spin–orbit splittings at the band edges", "method": {"name": "r²SCAN with spin–orbit coupling", "program": "dft", "known_error": "In our tests on 11 semiconductors with no atom heavier than tellurium, r²SCAN's split-off energies were typically 5% under the measured ones (in Carrier and Wei, arXiv:cond-mat/0403409), while its gaps are usually too narrow, and its spin splittings have had only one test against measurement (Sakano et al., arXiv:1205.3005)."}, "notes": ["The bands, and so the gap, were made self-consistent with spin–orbit coupling, with no atom moved.", "The crystal has an inversion, which with time reversal keeps every level twofold, so no band's spins are split.", "Coordinates of k are in the reciprocal axes of the conventional cell.", "The remaining notes are on the crystal's structure and ground state.", "The gap in r²SCAN+rVV10 is typically 20 to 30% too narrow, by our tests."], "values": {"r²SCAN_gap_without_the_coupling_eV": 3.6, "r²SCAN_gap_with_the_coupling_eV": 3.57, "valence_top_at": "zone-boundary point k = (1, 0, 0)", "conduction_bottom_at": "near k = (0.22, 0.21, 0.18)", "valence_spin_splitting_meV": 0, "valence_spin_splitting_coefficient_α_eV_Å": 0, "conduction_spin_splitting_meV": 0, "conduction_spin_splitting_coefficient_α_eV_Å": 0}, "structure": {"cell": {"a": 9.917, "b": 5.6, "c": 9.742, "beta": 111.01}, "sites": [["Rb", "8f", 0.127, 0.2312, 0.1276], ["H", "8f", 0.2223, 0.2972, 0.482], ["Se", "4e", 0, 0.7254, 0.25]], "relaxed_in": "r²SCAN+rVV10", "starting_structure": "a calculated one from the Alexandria database"}, "ground_state": {"method": "r²SCAN+rVV10", "program": "dft", "energy_above_hull_meV_per_atom": 0, "magnetic_order": "none"}, "notes_on_the_results": {"notes": ["Without the coupling, neither edge is a threefold level that lies clear of the other bands, so no split-off energy is given."]}, "run_times": {"this_property": ["r²SCAN single point, 2 runs (10 atoms): 9 s (32 k-points) and 18 s (192 k-points) on 4 vCPUs.", "r²SCAN single point with band energies (10 atoms, 32 k-points, bands at 92 k-points): 8 s on 16 vCPUs (AMD EPYC).", "r²SCAN single point with band energies, 2 runs (10 atoms, 32 k-points): 10 s (bands at 51 k-points) and 16 s (bands at 61 k-points) on 4 vCPUs (Intel Xeon).", "r²SCAN+SOC single point with band energies (10 atoms, 32 k-points, with a search for the band edges over many further k-points): 7 s on 16 vCPUs (AMD EPYC).", "Together these used 7.5 vCPU-minutes."]}}